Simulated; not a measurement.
{"formula": "C14H6K2O18Tb2", "space_group": "P-1", "property": "point defect", "of": {"defect": "C vacancy", "site": ["C", "2i", 0.466, 0.6594, 0.964]}, "method": {"name": "HSE06 supercell at one k-point, with the atoms held where r²SCAN+rVV10 left them after a search in PBEsol, and corrected for its size", "program": "VASP 6.6.1, with our DFT code for the band gap and the permittivities, and pydefect 0.10.1 for the correction"}, "notes": ["A real Tb ion may take a hole itself, and turn tetravalent, so a state or level that has holes on other atoms may not be real.", "Only the nearest neighbours are listed, so longer bonds may be left out.", "The remaining notes are on the crystal's structure and ground state.", "Tb is calculated as trivalent, with its 4f electrons held in the core, so their moment and levels are left out. Its PAW file is pslibrary's, regenerated with an added f projector that was set by agreement with VASP.", "Tb's filled 4f level can really lie above the anions' bands, and narrow the gap greatly.", "The gap in r²SCAN+rVV10 is usually too narrow, unless a real 4f level lies inside it."], "caution": "Some of these results are doubtful; see the notes after them.", "values": {"host_band_gap_eV": 4.53, "stable_charges": [1, 0], "further_charges_may_be_stable": true, "transition_levels": [{"charges": "+1/0", "above_valence_band_eV": 0.79, "below_conduction_band_eV": 3.74}]}, "structure": {"cell": {"a": 6.619, "b": 7.488, "c": 10.797, "alpha": 100.44, "beta": 103.08, "gamma": 106.99}, "sites": [["K", "2i", 0.1317, 0.3765, 0.3966], ["Tb", "2i", 0.1313, 0.8463, 0.2467], ["H", "2i", 0.1344, 0.1754, 0.1102], ["H", "2i", 0.363, 0.2307, 0.2249], ["H", "2i", 0.4399, 0.7848, 0.9357], ["C", "2i", 0.0315, 0.4375, 0.045], ["C", "2i", 0.2964, 0.4799, 0.7259], ["C", "2i", 0.3682, 0.1316, 0.8067], ["C", "2i", 0.4004, 0.4858, 0.8671], ["C", "2i", 0.4346, 0.3246, 0.9042], ["C", "2i", 0.466, 0.6594, 0.964], ["C", "2i", 0.484, 0.0995, 0.5085], ["O", "2i", 0.0078, 0.2667, 0.9883], ["O", "2i", 0.1009, 0.5146, 0.1662], ["O", "2i", 0.1116, 0.3472, 0.6625], ["O", "2i", 0.1649, 0.0363, 0.7561], ["O", "2i", 0.2089, 0.1383, 0.1853], ["O", "2i", 0.3065, 0.1017, 0.4378], ["O", "2i", 0.3635, 0.759, 0.4089], ["O", "2i", 0.392, 0.6088, 0.6789], ["O", "2i", 0.4797, 0.9259, 0.2138]], "relaxed_in": "r²SCAN+rVV10", "starting_structure": "a measured one from the Crystallography Open Database"}, "ground_state": {"method": "r²SCAN+rVV10", "program": "our DFT code", "energy_above_hull_meV_per_atom": 98, "magnetic_order_without_4f_moments": "none"}, "notes_on_the_results": {"notes": ["Charges from +2 to −2 were calculated, in a supercell of 126 atoms whose images lie 11.3 Å apart. There, at one mean-value k-point, away from Γ, VASP relaxed 15 defect structures with PBEsol, and then, with r²SCAN+rVV10, the best at each charge that the defect held. A relaxation stops, often at its first step in the second functional, once it is predicted to gain under 4 meV more in the first or 8 meV in the second, and that gain is counted. One that runs out of steps may have up to 50 meV left. The size correction (after Kumagai and Oba) uses a static permittivity of 4.5 to 9.1 by axis. Of three sites it is on the one that is lowest at a charge of 0, by 1.49 and 1.71 eV in PBEsol. Its other charges were started only there, and on another site its levels may differ. Of the seven sites that C has, only three were calculated.", "VASP then ran HSE06 on four of the defect's structures and on the perfect cell, with the atoms held. Those are the states that were stable in r²SCAN or might become so, and the hybrid hasn't tested any other charge. The valence-band top is the perfect cell's highest level, moved by r²SCAN's step from its k-point to the true top, and the gap of 4.5 eV is HSE06's by our DFT code. The 4f electrons of Tb are held in the core, so any band edge, level or trapping that they would bring is left out.", "The study in r²SCAN has these doubts. At a charge of −2, but for the move of the conduction-band bottom to HSE06's, electrons are bound hardly more deeply than in the perfect crystal, if at all, and may lie on the host. So that charge isn't counted. Whether a charge more negative than 0 is stable isn't known, since that turns on an energy that this method can't give. The hybrid ran only on its structures, so a level beside a charge of −2 isn't settled here either.", "As the Fermi level rises through the gap, the defect's charge goes from +1 to 0. (+1/0) lies 0.79 eV above the valence-band top and 3.74 eV below the conduction-band bottom. No negative state was found to be stable in the gap (though the crossing (0/−2) lies only 0.24 eV inside the conduction band).", "Counting from the valence-band top, the study from r²SCAN+rVV10's energies, in the same gap, has (+1/0) at 0.99 eV; (0/−2) at 4.52 eV. Not all of that study's levels are settled.", "At a charge of 0, one H atom nearby moves 2.5 Å, into the empty site, and then has 1 C at 1.11 Å, and 3 atoms have between them formed 1 C–H bond of 1.11 Å and 1 C–C bond of 1.52 Å. At a charge of +1, with one unpaired electron and 55% of the atoms' spin on two C, one H atom nearby moves 2.5 Å, into the empty site, and then has 1 C at 1.11 Å, and 3 atoms have between them formed 1 C–H bond of 1.11 Å and 1 C–C bond of 1.50 Å.", "HSE06 often makes so wide a gap too narrow, by a few tenths of an eV or, in the widest, by over 2 eV, so levels may lie further from one edge or both than is given, and one just inside the true gap may be missed."], "on_the_method": {"known_error": "This sort of defect wasn't checked systematically, but donors' levels deeper than 0.1 eV were 0.3 eV from measured ones on average, and anion vacancies' 0.5 eV."}}, "run_times": {"this_property": ["Our DFT code, r²SCAN single point, 2 runs (42 atoms): 6 s (24 k-points) and 17 s (96 k-points) on 16 vCPUs (Intel Xeon).", "Our DFT code, r²SCAN single point with band energies, 3 runs (42 atoms): from 13 s (60 k-points, bands at 4 k-points) to 24 s (24 k-points, bands at 91 k-points) on 16 vCPUs (Intel Xeon), summing to 52 s.", "Our DFT code, HSE06 single point with band energies (42 atoms, 18 k-points, bands at 3 k-points): 8.4 min on 16 vCPUs (Intel Xeon).", "Our DFT code, r²SCAN DFPT Γ-point phonons, permittivity and Born charges with their ground state (42 atoms, 24 k-points, 128-point k-mesh for the field's response in a reduced basis): 55 min on 16 vCPUs (Intel Xeon).", "pydefect, finite-size charge corrections, 17 runs: 2 to 4 s each on 4 vCPUs, summing to 43 s.", "Its runs, timed or not, include those on the perfect crystal, and the semilocal search for the defect's structures."]}}